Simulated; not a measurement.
{"formula": "Ca2InGaF8", "space_group": "P2/m", "property": "band gap under pressure", "method": {"name": "r²SCAN, from cells of slightly less and more volume with the shape and atoms relaxed, at 0 K", "program": "dft", "known_error": "In our tests of r²SCAN on nine mostly stiff crystals without moments, the gap's dE/d ln V was on average 1.0 eV from the measured one and its dE/dP 7 meV per GPa, though a soft crystal's error per GPa can be many times that."}, "notes": ["The remaining notes are on the crystal's structure and ground state.", "The gap of a halide in r²SCAN is typically 25 to 35% too narrow, by our tests."], "caution": "Some of these results are doubtful; see the notes after them.", "structure": {"cell": {"a": 4.979, "b": 7.312, "c": 5.076, "beta": 90.31}, "sites": [["Ca", "2i", 0, 0.2562, 0], ["In", "1g", 0.5, 0, 0.5], ["Ga", "1h", 0.5, 0.5, 0.5], ["F", "2m", 0.2212, 0, 0.889], ["F", "2n", 0.237, 0.5, 0.7874], ["F", "4o", 0.2972, 0.3188, 0.3261]], "relaxed_in": "r²SCAN", "starting_structure": "a calculated one from the Alexandria database"}, "values": {"gap_slope_with_pressure_meV_per_GPa": -165, "gap_slope_with_log_volume_eV": 8.37, "least_direct_gap_slope_with_log_volume_eV": null, "hydrostatic_bulk_modulus_GPa": 50.6}, "ground_state": {"method": "r²SCAN", "program": "dft", "energy_above_hull_meV_per_atom": 103, "band_gap_eV": 2.69, "magnetic_order": "none"}, "notes_on_the_results": {"notes": ["With 2% less and more volume (steps of 0.02 in ln V), and the shape and atoms relaxed, the pressure changes by +1.04 and −0.99 GPa, which is a bulk modulus of 50.6 GPa. Each 1% of volume changes a by 0.45%, b by 0.17% and c by 0.38%, and the angles too.", "The r²SCAN gap changes by −167 meV when squeezed and by +168 meV when stretched, so dE/d ln V is 8.37 eV and dE/dP is −165.4 meV per GPa.", "The least direct gap changes by −76 meV when squeezed and by +104 meV when stretched. Those make no single slope. The squeezed side alone gives a dE/d ln V of 3.79 eV and the stretched side 5.21, and neither counts as a result."]}, "run_times": {"this_property": ["r²SCAN relaxation in a fixed cell, 9 runs (12 atoms, 216 k-points): from 11 s (4 steps) to 25 s (5 steps) on 16 vCPUs, summing to 2.6 min.", "r²SCAN single point with band energies, 3 runs (12 atoms, 60 k-points, bands at 58 k-points): 13 to 16 s each on 4 vCPUs (Intel Xeon), summing to 44 s.", "Together these used 44 vCPU-minutes."]}}